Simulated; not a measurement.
{"formula": "Rb2SrCeBr8", "space_group": "P2/m", "property": "electric field gradients and quadrupole couplings", "method": {"name": "r²SCAN+rVV10", "program": "dft", "known_error": "In our tests on 74 crystals, 83 quadrupole couplings of various elements lay typically 10% from the measured ones, and within 25% four times in five, though small ones can be far off."}, "notes": ["The gradients are for atoms at rest. Vzz is the tensor's principal value of largest size. A coupling is the size of eQVzz/h, for the isotope's tabulated quadrupole moment Q (Stone, IAEA, INDC(NDS)-0833, 2021). A site's number counts its element's sites in the structure's order.", "Spin–orbit coupling is left out, which can move the gradients at and beside Ce. In our tests it moved some heavy elements' by next to nothing, and Bi's in Bi₂Se₃ by over half.", "The remaining notes are on the crystal's structure and ground state.", "r²SCAN leaves the 4f electron of trivalent Ce at the Fermi level, which can make an insulator a metal. A partly filled 4f shell has several states in r²SCAN, and a calculation can end in one that is up to 0.1 eV per atom above the lowest."], "caution": "Some of these results are doubtful; see the notes after them.", "structure": {"cell": {"a": 6.369, "b": 9.105, "c": 8.237, "beta": 88.43}, "sites": [["Rb", "2i", 0, 0.2492, 0], ["Sr", "1g", 0.5, 0, 0.5], ["Ce", "1h", 0.5, 0.5, 0.5], ["Br", "2m", 0.2583, 0, 0.2027], ["Br", "2n", 0.2932, 0.5, 0.2094], ["Br", "4o", 0.2427, 0.2741, 0.6233]], "relaxed_in": "r²SCAN+rVV10", "starting_structure": "a calculated one from the Alexandria database"}, "values": {"sites": {"Rb": {"Vzz_1e21_V_per_m2": -3.5, "asymmetry": 0.46, "isotope": "87Rb", "quadrupole_coupling_size_MHz": 11.3, "highest_NQR_line_MHz": 5.85}, "Sr": {"Vzz_1e21_V_per_m2": -8.33, "asymmetry": 0.59, "isotope": "87Sr", "quadrupole_coupling_size_MHz": 61.4, "highest_NQR_line_MHz": 9.94}, "Ce": {"Vzz_1e21_V_per_m2": null}, "Br1": {"Vzz_1e21_V_per_m2": 4.93, "asymmetry": 0.06, "Vzz_axis": "towards a neighbouring Sr", "isotope": "79Br", "quadrupole_coupling_size_MHz": 36.8, "highest_NQR_line_MHz": 18.4}, "Br2": {"Vzz_1e21_V_per_m2": 10.7, "asymmetry": 0.05, "Vzz_axis": "towards a neighbouring Ce", "isotope": "79Br", "quadrupole_coupling_size_MHz": 80.0, "highest_NQR_line_MHz": 40.0}, "Br3": {"Vzz_1e21_V_per_m2": -8.95, "asymmetry": 0.93, "Vzz_axis": "at 87° to its shortest bond (to Ce)", "isotope": "79Br", "quadrupole_coupling_size_MHz": 66.8, "highest_NQR_line_MHz": 37.9}}}, "ground_state": {"method": "r²SCAN+rVV10", "program": "dft", "energy_above_hull_meV_per_atom": 104, "magnetic_order": "none"}, "notes_on_the_results": {"notes": ["In 10²¹ V/m², Vzz comes out as +5.91 (asymmetry 0.28) at Ce. That isn't given as a value, since the f shell may be partly filled, and this calculation can't be relied on for which of its orbitals are filled.", "By Löwdin's projections, Br1's p orbital along the axis of Vzz holds 1.85 electrons, and the two across it 1.90 each on average; Br2's p orbital along the axis of Vzz holds 1.72 electrons, and the two across it 1.85 each on average; Br3's p orbital along the axis of Vzz holds 1.85 electrons, and the two across it 1.76 each on average. These counts move charge from anions to cations, so they compare only between sites with like neighbours, and to about 0.03 electron. In our tests an imbalance of under 0.2 electron followed the gradient poorly.", "Where the asymmetry is near 1, Vzz's sign and axis say little.", "The remaining notes are on the crystal's structure and ground state.", "Started from a learned potential's guess instead, DFT relaxes the crystal into another form, with space group P2/m and 38.41 Å³ per atom, which is 3 meV per atom lower.", "At its size, the gap in r²SCAN+rVV10 is typically 20 to 40% too narrow, by our tests, and can be under half the real one.", "Its Ce comes out tetravalent, with no moment, which is doubtful in a compound without N, O, F or Cl: in our tests Ce was trivalent in all 30 such compounds that had a gap and a measured structure, though most of their formulas ask for that. So the real crystal, if it exists, may have moments on Ce, and then a narrower gap or none, whatever the method's usual error."]}, "run_times": {"this_property": ["r²SCAN+rVV10 single point with electric field gradients (12 atoms, 80 k-points): 12 s on 16 vCPUs (AMD EPYC).", "r²SCAN+rVV10 single point (12 atoms, 80 k-points): 16 s on 16 vCPUs (AMD EPYC).", "Together these used 7.5 vCPU-minutes."]}}